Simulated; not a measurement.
{"property": "adsorption energy", "adsorbate": "phenol", "adsorbate_name": "phenol", "adsorbate_formula": "C6H6O", "surface": "bare Mo(110)", "series": ["Adsorption of water and the alcohols, ROH, on bare Mo(110), changing the group R", "Adsorption of substituted benzenes on bare Mo(110), changing the substituent", "Adsorption of phenol on the close-packed faces of bare metals, changing the metal", "Adsorption of phenol on the metals, nitrides and oxides that meet in selective deposition, changing the surface"], "definition": "The energy of the slab with one adsorbate, less those of the relaxed clean slab and the free adsorbate, so that a negative one means binding. It has no zero-point, thermal or spin–orbit term.", "method": "Plane-wave PAW DFT, with a dipole correction and Gaussian smearing of 0.2 eV, extrapolated to none. r²SCAN+rVV10 relaxed the slabs at a cutoff of 570 eV with a Γ-centred 3×3 mesh. rev-vdW-DF2 and vdW-DF2 each relaxed the lowest structure and its references again, with no search of its own (so a looser form may be lower in it) and with the slab scaled to its own lattice, at 510 eV (570 for vdW-DF2). The free adsorbate is in a box, at Γ with 0.01 eV of smearing, relaxed from a conformer that the learned potential OrbMol chose. The DFT code's cutoffs are the middle of a smooth edge, and its single points have its search for lower electronic states. The slab's runs have no spin.", "slab": "The slab was cut from the bulk crystal, with 4 atomic layers. The lowest 2 are held at the bulk's places. Its cell has 64 Mo, and one adsorbate on one side, which is 0.89 per nm².", "search": "The learned potential PET-MAD with D3 and another learned potential proposed poses from 240 starts and 64 further moves. DFT took a few steps in 10 trials, and went on to relax 3. The search was for the whole molecule, and didn't look for its reactions, whose products may lie much lower. Starts were put in contact, so a barrier may lie between the gas and a structure here.", "known_errors": "Against 16 measured energies of NH₃ and small organic molecules on Cu, Ag, Au and Pt, r²SCAN+rVV10 failed our check. It missed them by 0.22 eV on average (31% of their mean), always binding too strongly, and changes between like cases by 0.22 eV (42%). The other methods' errors in the energies were 11% in rev-vdW-DF2, 34% in vdW-DF2 and 55% in RPBE (4 cases). Against the RPA on its own structures, on Cu, Ru, Mo and TiN, r²SCAN+rVV10 bound molecules more strongly by 0.42 eV on average (44%, in 38 cases), and atoms and radicals by 0.45 eV (12%, in 17). rev-vdW-DF2 did so by 21% and 13%. In 70 random cases, two searches that were at least as thorough as this one differed by over 0.05 eV in five (by up to 1.2 eV, or about 50%), and in a sixth only one of them found a minimum with the molecule whole. So a lower structure is missed in a few per cent or more. In 25 cases, 1.3 to 2 times the area moved the energy by 0.02 eV on average (1%), and 0.19 at most. On ten metallic faces two more held layers moved CO's and O's energies by 0.06 eV on average (2%), and by 0.13 at most.", "adsorption_energy_eV": {"r²SCAN+rVV10": -3.0, "rev-vdW-DF2": -2.69, "vdW-DF2": -0.95}, "agreement": "The 3 functionals agree on the sign. They span 2.05 eV, or 68% of r²SCAN+rVV10's value.", "log10_of_the_desorption_rate_per_s": {"about": "Only an estimate, which takes the binding energy for the barrier. Its prefactor of 1e16 per second is assumed, and could be off by two or three powers of ten. Each 0.1 eV of error in the energy is about another, and r²SCAN+rVV10 mostly binds too strongly, so the true rate is probably higher, and may lie outside the range. A reaction may come first.", "150 °C": {"r²SCAN+rVV10": -20, "range_over_the_functionals": [-20, 5]}, "300 °C": {"r²SCAN+rVV10": -10, "range_over_the_functionals": [-10, 8]}}, "in_r²SCAN+rVV10": {"geometry": {"about": "A bond here is a distance within 0.4 Å of the sum of two covalent radii, or 0.3 Å with H.", "binding": "5 of its C are each bonded to 1 Mo of the surface; 1 of its C is bonded to 2 Mo of the surface; its O is bonded to 1 Mo of the surface.", "bonds_to_the_surface": {"adsorbate C (which had bonds to 2 C and 1 H) to surface Mo": {"ang": [2.2, 2.2, 2.23, 2.49, 2.52, 2.57], "bond_index_ICOBI": [0.43, 0.46, 0.42, 0.24, 0.21, 0.18]}, "adsorbate O (which had bonds to 1 C and 1 H) to surface Mo": {"ang": [2.4], "bond_index_ICOBI": [0.19]}, "adsorbate C (which had bonds to 2 C and 1 O) to surface Mo": {"ang": [2.52], "bond_index_ICOBI": [0.19]}}, "height_of_its_lowest_C_over_the_outermost_Mo_ang": 1.99, "its_most_changed_bonds_free_and_adsorbed_ang": {"C–C": [[1.387, 1.461], [1.391, 1.459], [1.389, 1.454], [1.392, 1.448]], "C–O": [[1.364, 1.403]], "C–H": [[1.083, 1.104], [1.083, 1.086], [1.086, 1.085], [1.083, 1.082]]}, "largest_move_in_the_slab_but_for_H_ang": {"Mo": 0.13}, "shortest_distance_to_its_periodic_images_ang": 5.66}, "parts_of_the_energy_eV": {"straining_the_slab": 0.25, "straining_the_adsorbate": 1.63, "between_its_periodic_images_without_the_slab": 0.0, "joining_the_two_in_those_shapes": -4.88}, "rVV10's_term_within_the_whole_eV": -0.73, "bader_charges_e": {"net_on_the_adsorbate's_atoms": -1.01, "at_its_closest_bonds_before_and_after": {"adsorbate O (which had bonds to 1 C and 1 H)": [-1.15, -1.17], "adsorbate C (which had bonds to 2 C and 1 O)": [0.53, 0.32], "adsorbate C (which had bonds to 2 C and 1 H)": [0.0, -0.17], "surface Mo": [-0.07, 0.28]}}, "dipole_of_the_free_adsorbate_debye": 1.26, "work_function_clean_and_covered_eV": [4.74, 3.87], "d_band_centre_of_the_clean_site_from_the_fermi_level_eV": {"Mo": -0.22}, "other_relaxed_structures": [{"binding": "6 of its C are each bonded to 1 Mo of the surface; its O is bonded to 1 Mo of the surface.", "closest_bonds": ["adsorbate C (which had bonds to 2 C and 1 H) to surface Mo, 2.17 Å", "adsorbate C (which had bonds to 2 C and 1 H) to surface Mo, 2.23 Å"], "energy_from_the_same_zero_eV": -2.88}, {"binding": "6 of its C are each bonded to 1 Mo of the surface.", "closest_bonds": ["adsorbate C (which had bonds to 2 C and 1 O) to surface Mo, 2.17 Å", "adsorbate C (which had bonds to 2 C and 1 H) to surface Mo, 2.20 Å"], "energy_from_the_same_zero_eV": -2.63}], "structure": {"about": "In Å, from the slab's nearest atom, with z along the outward normal.", "cell_ang": [[10.891, 0.0, 0.0], [-3.63, 10.268, 0.0], [0.0, 0.0, 28.0]], "adsorbate": ["O 1.03 -2.00 2.35", "C 1.20 -0.63 2.12", "C 0.00 0.14 2.19", "C 0.15 1.58 1.96", "C 1.43 2.22 2.22", "C 2.60 1.40 2.23", "C 2.52 -0.05 2.25", "H 1.90 -2.41 2.54", "H -0.87 -0.27 2.67", "H -0.73 2.18 2.25", "H 1.46 3.19 2.70", "H 3.53 1.84 2.60", "H 3.28 -0.60 2.79"], "nearest_atoms_of_the_slab": ["Mo 0.00 0.00 0.00", "Mo 2.77 -0.04 0.07", "Mo 1.83 2.52 0.05", "Mo -0.97 2.57 -0.03", "Mo 0.93 -2.58 0.03", "Mo 4.56 2.54 -0.05", "Mo 3.67 -2.62 -0.07", "Mo -2.74 -0.03 -0.06", "Mo 0.91 5.12 -0.04", "Mo 5.48 -0.04 -0.06", "Mo -3.61 2.54 -0.04", "Mo -1.83 -2.59 -0.07", "Mo 1.82 -5.16 -0.04"]}}, "as_the_other_functionals_relaxed_it": {"rev-vdW-DF2": {"lattice_longer_by_percent": 0.1, "bond_from_its_C_to_Mo_ang": 2.21}, "vdW-DF2": {"lattice_longer_by_percent": 2.7, "binding": "3 of its C are each bonded to 1 Mo of the surface; 1 of its C is bonded to 2 Mo of the surface.", "bond_from_its_C_to_Mo_ang": 2.36}}, "orbital_levels_from_the_vacuum_eV": {"about": "An empty level within 1.2 eV of the vacuum is left out.", "r²SCAN+rVV10": {"free_adsorbate": {"highest_filled": -5.7}}}, "runs_below": "They are those on the slab with its adsorbate, and any that ran out of memory. The references' had like inputs, and are left out with their warnings. The first steps were stopped after six on purpose, which the DFT code can call a failure.", "run_times": ["relaxations with a learned potential, and not DFT (77 atoms): 23 s on one shared H100.", "search for poses with the learned potential PET-MAD-S 1.6.0 and D3 (77 atoms): 1,146 s on 16 vCPUs (AMD EPYC).", "r²SCAN+rVV10 first steps from several poses in the DFT code, 3 runs (77 atoms): 1,110 to 1,873 s each on 8 vCPUs (AMD EPYC).", "r²SCAN+rVV10 relaxation, 2 runs (77 atoms): 492 to 954 s each on 8 vCPUs (AMD EPYC, Intel Xeon).", "run in the DFT code that needed more memory, 2 runs: 310 to 504 s each on 8 vCPUs (AMD EPYC).", "r²SCAN+rVV10 single point (77 atoms): 361 s on 16 vCPUs (AMD EPYC).", "r²SCAN+rVV10 single point, 2 runs (77 atoms): 448 to 1,194 s each on 8 vCPUs (AMD EPYC, Intel Xeon).", "rev-vdW-DF2 relaxation (77 atoms): 1,438 s on 8 vCPUs (Intel Xeon).", "rev-vdW-DF2 single point (77 atoms): 103 s on 8 vCPUs (Intel Xeon).", "vdW-DF2 relaxation (77 atoms): 1,720 s on 8 vCPUs (AMD EPYC).", "vdW-DF2 single point (77 atoms): 329 s on 16 vCPUs (Intel Xeon)."]}